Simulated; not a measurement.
{"title": "On α-AlF₃(11-20), one Al atom takes 3 Br in exchange for the surface's halide", "sort": "ligand exchange", "process": "A model of a step in thermal atomic layer etching. Materials and reagents are varied systematically, so this pair needn't be a known or workable etch.", "surface": "α-AlF₃(11-20). The reacting atom is one of the top Al atoms, chosen for its low coordination. It starts with 5 F as neighbours, of which 1 F is terminal.", "notation": "Each energy is that of its equation's right side less the left, so it's negative where energy is released. What isn't in square brackets is a gas.", "series": [{"series": "On fluorides and fluorinated surfaces, a metal atom takes 3 Br in exchange for the surface's halide", "what_changes": "the surface", "here": "α-AlF₃(11-20)"}, {"series": "On surfaces of AlF₃, a metal atom takes 3 Br in exchange for the surface's halide", "what_changes": "the face or the site", "here": "α-AlF₃(11-20)"}, {"series": "On α-AlF₃(11-20), one Al atom takes 3 of an anionic ligand in exchange for the surface's halide", "what_changes": "the ligand", "here": "Br"}, {"series": "On α-AlF₃(11-20), one Al atom takes one Br after another", "what_changes": "their number", "here": 3}, {"series": "On fluorides and fluorinated surfaces, a metal atom takes as many Br as its valence", "what_changes": "the surface", "here": "α-AlF₃(11-20)"}], "method": {"slab": "The slab was cut from the crystal, at r²SCAN+rVV10's lattice, as a stoichiometric and nonpolar one whose ending the learned potential PET-MAD chose. Both its sides were relaxed in r²SCAN+rVV10 before its lowest atoms were held. For this record DFT relaxed all but the 20 held atoms of the slab's 128 (Al₃₂F₉₆), in a periodic cell of 11.85 by 12.49 Å at 69° (1.39 nm²) that is 30 Å high.", "dft": "Plane-wave PAW DFT in our DFT code, with a cutoff of 570 eV (around which the plane waves fade out), the Γ point alone, Gaussian smearing of 0.02 eV and a dipole correction. Each gas is one molecule in a box, at the same cutoff. Structures were converged on r²SCAN+rVV10's own forces, to 0.03 eV/Å unless a doubt says otherwise, by our optimiser, in which a learned potential only chooses the next point. Each energy is then a single point with a search for lower electronic states, magnetic ones included. The values in HSE06-D3(BJ), rev-vdW-DF2, RPBE and ωB97M-V are such single points on r²SCAN+rVV10's structures, and not those methods' own minima or saddles. RPBE has no dispersion term, so can put a state that dispersion binds, as it does a large adsorbed molecule, far too high.", "search": "Each changed surface was searched with the potential PET-MAD-S 1.6, learned from r²SCAN without spin, with D3(BJ) added, in 432 to 480 relaxations from random starts, short hot dynamics, ligands placed anew and hops of anions. Only forms in which every ligand is whole and bonded to the reacting atom, and no other metal atom has moved by over 1.6 Å, were counted. Those counts include a deeper search, from new starts and with more moves of anions, for the surface with 2 Br on its Al atom and 2 F fewer, the surface with 3 Br on its Al atom and 3 F fewer and the surface without its Al atom and 3 F. The vacancy was also searched without the limit on moves. Molecules' shapes and spins were searched with the learned potential OrbMol-v2. DFT relaxed the lowest one or few of each, and its own lowest is given. A lower form may exist.", "crystal": "The bulk crystal is AlF₃ in the space group R-3c, relaxed in r²SCAN+rVV10, with a 5×5×5 mesh of k-points."}, "known_errors": ["This sort missed our check against the temperatures at which chlorosilanes and TiCl₄ begin to etch fluoride powders, which tests only an order. Over 17 cases, the energy of an atom's whole removal from one flat face in r²SCAN+rVV10 put 28 of 38 like pairs (74%) in the measured order, where the mark was 75% and chance gives 50%. Those cases rest on seven slabs, and no other ligand or sort of surface was tested.", "A search with twice the effort and another seed led DFT to a form of one of the changed surfaces over 0.1 eV lower in 11 of 46 repeated cases (by up to 1.33 eV). Those repeats were made without any deeper search. On halides, slabs with 1.5 to 2.1 times the atoms changed 12 cases' energies by 0.076 eV on average (2.1% of their mean size), and by at most 0.22. VASP, on the same structures and where it found the same total moments, changed 26 cases' energies by 0.035 eV on average (1.3% of their mean size), and by at most 0.18. A finer k-mesh changed 24 cases' energies by 0.007 eV on average (0.2% of their mean size), and by at most 0.08.", "With two or more ligands on the atom, one search alone can miss a far lower form. ", "Molecules and crystals passed our check of the changes between like cases, against measured or tabulated enthalpies, which include the vibrations that these energies lack. r²SCAN+rVV10's mean errors, with their shares of the enthalpies' mean size, were 0.17 eV (5%) for 19 sublimations of halides, 0.10 eV (9%) for 13 gaseous dimers and adducts, 0.31 eV (33%) for 9 gas reactions that each exchange two to four F for Cl (half of it from InF₃ alone) and 0.33 eV (35%) for 4 reactions that form gaseous acetylacetonates. In the first two groups its values mostly lie above the enthalpies. On r²SCAN+rVV10's structures the four shares were 4, 8, 50 and 52% in HSE06-D3(BJ); 11, 10, 39 and 46% in rev-vdW-DF2; 43, 42, 41 and 53% in RPBE; 4, 5, 35 and 24% in ωB97M-V.", "Energies are electronic ones, extrapolated to no smearing, with no zero-point, thermal or entropy terms and no spin–orbit coupling. They hold for this slab and coverage, and the slab's size wasn't varied for this case.", "These are differences between minima. No barrier was calculated, nor any decomposition of the ligands, and each gas is the one written molecule, though some would condense or form larger ones."], "values": [{"quantity": "energy to take up the last ligand from its acid", "definition": "[the surface with 2 Br on its Al atom and 2 F fewer] + HBr → [the surface with 3 Br on its Al atom and 3 F fewer] + HF", "eV": {"r²SCAN+rVV10": 0.65, "HSE06-D3(BJ)": 0.43, "rev-vdW-DF2": 0.63, "RPBE": 0.76, "ωB97M-V": 0.58}, "agreement": "The 4 methods with dispersion agree on the sign, and span 0.22 eV, or 34% of r²SCAN+rVV10's value. RPBE, without dispersion, has the same sign as r²SCAN+rVV10."}, {"quantity": "energy for the atom to leave with its ligands", "definition": "[the surface with 3 Br on its Al atom and 3 F fewer] → [the surface without its Al atom and 3 F] + AlBr₃", "eV": {"r²SCAN+rVV10": 3.24, "HSE06-D3(BJ)": 3.03, "rev-vdW-DF2": 2.52, "RPBE": 0.59, "ωB97M-V": 3.14}, "agreement": "The 4 methods with dispersion agree on the sign, and span 0.72 eV, or 22% of r²SCAN+rVV10's value. RPBE, without dispersion, has the same sign as r²SCAN+rVV10."}, {"quantity": "energy for the atom to leave as its plain halide", "definition": "[the starting surface] → [the surface without its Al atom and 3 F] + AlF₃", "eV": {"r²SCAN+rVV10": 4.28, "HSE06-D3(BJ)": 3.91, "rev-vdW-DF2": 3.52, "RPBE": 2.24, "ωB97M-V": 4.06}, "agreement": "The 4 methods with dispersion agree on the sign, and span 0.76 eV, or 18% of r²SCAN+rVV10's value. RPBE, without dispersion, has the same sign as r²SCAN+rVV10."}, {"quantity": "energy of the whole removal from this site", "definition": "[the starting surface] + 3 HBr → [the surface without its Al atom and 3 F] + AlBr₃ + 3 HF", "eV": {"r²SCAN+rVV10": 4.95, "HSE06-D3(BJ)": 4.3, "rev-vdW-DF2": 4.25, "RPBE": 2.83, "ωB97M-V": 4.71}, "agreement": "The 4 methods with dispersion agree on the sign, and span 0.70 eV, or 14% of r²SCAN+rVV10's value. RPBE, without dispersion, has the same sign as r²SCAN+rVV10."}, {"quantity": "energy of the vacancy's healing", "definition": "[the surface without its Al atom and 3 F] → [the surface without its Al atom and 3 F, with its other metal atoms free to change sites]", "eV": {"HSE06-D3(BJ)": -0.85, "rev-vdW-DF2": -0.84, "RPBE": -0.67, "ωB97M-V": -0.92}}, {"quantity": "energy of the whole removal from the bulk crystal", "definition": "[one Al atom's share of the bulk crystal] + 3 HBr → AlBr₃ + 3 HF", "eV": {"r²SCAN+rVV10": 4.1, "HSE06-D3(BJ)": 3.52, "rev-vdW-DF2": 3.56, "RPBE": 2.4, "ωB97M-V": 3.91}, "agreement": "The 4 methods with dispersion agree on the sign, and span 0.58 eV, or 14% of r²SCAN+rVV10's value. RPBE, without dispersion, has the same sign as r²SCAN+rVV10."}, {"quantity": "dimerisation energy of the product", "definition": "2 AlBr₃ → (AlBr₃)₂", "eV": {"r²SCAN+rVV10": -1.28, "HSE06-D3(BJ)": -1.35, "rev-vdW-DF2": -1.13, "RPBE": -0.78, "ωB97M-V": -1.25}, "agreement": "The 4 methods with dispersion agree on the sign, and span 0.22 eV, or 17% of r²SCAN+rVV10's value. RPBE, without dispersion, has the same sign as r²SCAN+rVV10."}, {"quantity": "energy to take up the last ligand from another reagent", "definition": "[the surface with 2 Br on its Al atom and 2 F fewer] + SiBr₄ → [the surface with 3 Br on its Al atom and 3 F fewer] + SiFBr₃", "eV": {"r²SCAN+rVV10": 0.1, "HSE06-D3(BJ)": 0.03, "rev-vdW-DF2": 0.15, "RPBE": 0.31, "ωB97M-V": 0.04}, "agreement": "The 4 methods with dispersion agree on the sign, and span 0.12 eV. RPBE, without dispersion, has the same sign as r²SCAN+rVV10."}, {"quantity": "energy of the whole removal from this site by that reagent", "definition": "[the starting surface] + 3 SiBr₄ → [the surface without its Al atom and 3 F] + AlBr₃ + 3 SiFBr₃", "eV": {"r²SCAN+rVV10": 3.3, "HSE06-D3(BJ)": 3.08, "rev-vdW-DF2": 2.81, "RPBE": 1.46, "ωB97M-V": 3.11}, "agreement": "The 4 methods with dispersion agree on the sign, and span 0.49 eV, or 15% of r²SCAN+rVV10's value. RPBE, without dispersion, has the same sign as r²SCAN+rVV10."}], "notes": ["In the search for the surface with 2 Br on its Al atom and 2 F fewer, the learned potential met a form 0.63 eV below its own lowest, in which a ligand was no longer bonded to the reacting atom, and which DFT didn't calculate. That form was passed over, so the state may be metastable.", "With 2 Br, a ligand is mainly bonded to a neighbouring Al atom.", "In the search for the surface with 3 Br on its Al atom and 3 F fewer, the learned potential met a form 0.91 eV below its own lowest, in which a ligand was no longer bonded to the reacting atom, and which DFT didn't calculate. That form was passed over, so the state may be metastable.", "With 3 Br, a ligand is mainly bonded to a neighbouring Al atom.", "The energies of leaving and removal are to the vacancy at the atom's own site. Adding the energy of healing gives them once its neighbours have moved."], "states": {"about": "All of these are r²SCAN+rVV10's, unless a key names another method. An atom's number is its place in the cell, and a bonded neighbour is any atom within about 1.3 times the sum of the covalent radii. A slab's gap and edges are those of the whole thin slab at its k-points, surface states and underside included, so they aren't the material's own. Where a molecule has no bound empty level, its LUMO is a state of its box. The dipole is the whole cell's, and is positive where its positive end is on top. Numbers differ from state to state. Positions are those of the reacting atom, its ligands and their bonded neighbours, or of the atoms around a vacancy, with the vacuum along +z.", "each": [{"state": "the starting surface", "formula": "Al₃₂F₉₆", "bonded_neighbours_Å": {"Al32": "F117 1.64, F90 1.76, F87 1.79, F86 1.81, F102 1.83"}, "bonds_that_tie_it_to_the_surface_Å": {"Al32": [1.76, 1.79, 1.81, 1.83]}, "bader_charges_e": {"Al32": 2.65}, "gap_eV": {"r²SCAN+rVV10": 7.12, "HSE06-D3(BJ)": 8.54}, "band_edges_from_the_vacuum_eV": {"r²SCAN+rVV10": {"highest_filled": -10.54, "lowest_empty": -3.43}, "HSE06-D3(BJ)": {"highest_filled": -11.74, "lowest_empty": -3.2}}, "dipole_e_Å": 0.0, "positions_Å": "Al32 2.21 5.83 14.37; F86 1.20 7.26 14.83; F87 0.74 5.15 13.60; F90 2.78 6.72 12.96; F102 3.07 4.34 13.75; F117 3.17 5.92 15.69"}, {"state": "the surface with 2 Br on its Al atom and 2 F fewer", "formula": "Al₃₂Br₂F₉₄", "other_starts_relaxed_by_dft_lie_higher_by_eV": [0.0, 0.0, 0.09], "bonded_neighbours_Å": {"Al32": "F116 1.68, F89 1.79, F101 1.82, F86 1.83, Br128 2.45, Br127 2.92"}, "bonds_that_tie_it_to_the_surface_Å": {"Al32": [1.79, 1.82, 1.83]}, "ligands'_bonds_to_metal_atoms_Å": ["Br: Br127–Al24 2.30, Br127–Al32 2.92", "Br: Br128–Al30 2.46, Br128–Al32 2.45"], "rise_from_its_starting_place_Å": -0.03, "bader_charges_e": {"Al32": 2.59, "Br127": -0.75, "Br128": -0.76, "sum over the ligands": -1.51}, "gap_eV": {"r²SCAN+rVV10": 5.86, "HSE06-D3(BJ)": 6.7}, "dipole_e_Å": 0.32}, {"state": "the surface with 3 Br on its Al atom and 3 F fewer", "formula": "Al₃₂Br₃F₉₃", "other_starts_relaxed_by_dft_lie_higher_by_eV": [0.0, 0.0], "bonded_neighbours_Å": {"Al32": "F89 1.79, F101 1.80, F86 1.81, Br126 2.33, Br127 2.45"}, "bonds_that_tie_it_to_the_surface_Å": {"Al32": [1.79, 1.8, 1.81]}, "ligands'_bonds_to_metal_atoms_Å": ["Br: Br126–Al32 2.33", "Br: Br127–Al30 2.46, Br127–Al32 2.45", "Br: Br128–Al24 2.30, Br128–Al32 3.13"], "rise_from_its_starting_place_Å": 0.03, "bader_charges_e": {"Al32": 2.54, "Br126": -0.76, "Br127": -0.77, "Br128": -0.75, "sum over the ligands": -2.28}, "gap_eV": {"r²SCAN+rVV10": 5.14, "HSE06-D3(BJ)": 5.87}, "band_edges_from_the_vacuum_eV": {"r²SCAN+rVV10": {"highest_filled": -8.4, "lowest_empty": -3.26}, "HSE06-D3(BJ)": {"highest_filled": -8.92, "lowest_empty": -3.05}}, "dipole_e_Å": 0.19, "positions_Å": "Al24 3.87 2.88 14.29; Al30 0.32 8.99 14.50; Al32 2.34 5.65 14.40; F86 0.82 5.13 13.56; F89 2.74 6.77 13.06; F101 3.11 4.30 13.47; Br126 4.21 5.86 15.78; Br127 0.84 6.98 15.82; Br128 2.19 2.88 15.86"}, {"state": "HBr", "formula": "HBr", "bonded_neighbours_Å": {"H1": "Br2 1.42"}, "bader_charges_e": {"H1": 0.13, "Br2": -0.13}}, {"state": "HF", "formula": "HF", "bonded_neighbours_Å": {"H1": "F2 0.92"}, "bader_charges_e": {"H1": 0.72, "F2": -0.72}}, {"state": "the surface without its Al atom and 3 F", "formula": "Al₃₁F₉₃", "other_starts_relaxed_by_dft_lie_higher_by_eV": [0.06, 0.1, 0.26, 0.53], "bonded_neighbours_Å": {"F113": "Al21 1.68", "F85": "Al16 1.67", "Al21": "F113 1.68, F88 1.82, F90 1.83, F87 1.83, F101 1.85, F89 1.87", "Al30": "F112 1.61, F73 1.71, F83 1.71, F108 1.75", "Al24": "F116 1.61, F106 1.71, F98 1.71, F104 1.71"}, "gap_eV": {"r²SCAN+rVV10": 6.67, "HSE06-D3(BJ)": 8.06}, "dipole_e_Å": 0.44, "positions_Å": "Al21 15.94 7.26 12.10; Al24 15.96 2.72 14.42; Al30 12.26 8.63 14.19; F85 12.39 5.20 13.55; F113 14.55 6.82 12.94"}, {"state": "AlBr₃", "formula": "AlBr₃", "bonded_neighbours_Å": {"Al1": "Br4 2.22, Br3 2.22, Br2 2.22"}, "bader_charges_e": {"Al1": 2.34, "Br2": -0.78, "Br3": -0.78, "Br4": -0.78}, "homo_lumo_gap_eV": {"r²SCAN+rVV10": 5.58, "HSE06-D3(BJ)": 6.14}, "positions_Å": "Al1 8.40 7.67 7.59; Br2 6.44 6.99 6.78; Br3 9.19 6.76 9.46; Br4 9.55 9.24 6.53"}, {"state": "AlF₃", "formula": "AlF₃", "bonded_neighbours_Å": {"Al1": "F4 1.63, F3 1.63, F2 1.63"}, "bader_charges_e": {"Al1": 2.6, "F4": -0.87}}, {"state": "the surface without its Al atom and 3 F, with its other metal atoms free to change sites", "formula": "Al₃₁F₉₃", "other_starts_relaxed_by_dft_lie_higher_by_eV": [0.0, 0.1], "bonded_neighbours_Å": {"F88": "Al30 1.76, Al21 1.79", "F85": "Al16 1.80, Al30 1.84", "Al30": "F113 1.63, F88 1.76, F73 1.78, F85 1.84, F83 1.87", "F100": "Al24 1.64", "Al27": "F111 1.62, F108 1.68, F109 1.72, F107 1.72"}, "gap_eV": {"r²SCAN+rVV10": 6.77, "HSE06-D3(BJ)": 8.18}, "dipole_e_Å": 0.13}, {"state": "(AlBr₃)₂", "formula": "Al₂Br₆", "bonded_neighbours_Å": {"Al1": "Br4 2.23, Br3 2.23, Br7 2.43, Br2 2.43", "Al5": "Br6 2.23, Br8 2.23, Br2 2.43, Br7 2.43"}, "bader_charges_e": {"Al1": 2.37, "Al5": 2.37, "Br8": -0.78}}, {"state": "SiBr₄", "formula": "SiBr₄", "bonded_neighbours_Å": {"Si1": "Br4 2.19, Br3 2.19, Br5 2.19, Br2 2.19"}, "bader_charges_e": {"Si1": 2.72, "Br5": -0.68}}, {"state": "SiFBr₃", "formula": "SiBr₃F", "bonded_neighbours_Å": {"Si1": "F2 1.58, Br3 2.18, Br4 2.18, Br5 2.18"}, "bader_charges_e": {"Si1": 2.94, "F2": -0.86, "Br5": -0.69}}]}, "run_times": ["r²SCAN+rVV10 relaxation in our DFT code, with the learned potential PET-MAD choosing the steps, 16 runs (124 to 128 atoms): 43 to 155 s each on 16 vCPUs (AMD EPYC, Intel Xeon).", "r²SCAN+rVV10 single point in our DFT code, with a search for lower electronic states, 16 runs (124 to 128 atoms): 50 to 140 s each on 16 vCPUs (AMD EPYC, AMD EPYC 9755, Intel Xeon, Intel Xeon 6975P-C).", "search for low forms with the learned potential PET-MAD and D3(BJ), 9 runs (124 to 128 atoms): 1,479 to 4,527 s each on 16 vCPUs (AMD EPYC, Intel Xeon).", "search for low forms with the learned potential PET-MAD and D3(BJ) (128 atoms): 2,065 s on 32 vCPUs (Intel Xeon).", "rev-vdW-DF2 single point in our DFT code, with a search for lower electronic states, 5 runs (124 to 128 atoms): 34 to 99 s each on 16 vCPUs (AMD EPYC, Intel Xeon, Intel Xeon 6975P-C).", "RPBE single point in our DFT code, with a search for lower electronic states, 5 runs (124 to 128 atoms): 24 to 78 s each on 16 vCPUs (AMD EPYC, Intel Xeon, Intel Xeon 6975P-C).", "HSE06-D3(BJ) single point in our DFT code, with a search for lower electronic states, 3 runs (124 to 128 atoms): 11 s each on one H200.", "ωB97M-V single point in our DFT code, with a search for lower electronic states, 3 runs (124 to 128 atoms): 23 to 42 s each on one H200.", "HSE06-D3(BJ) single point in our DFT code, with a search for lower electronic states, 2 runs (128 atoms): 13 to 14 s each on one H100.", "ωB97M-V single point in our DFT code, with a search for lower electronic states, 2 runs (128 atoms): 27 to 39 s each on one H100.", "search for a molecule's low forms with the learned potential OrbMol-v2, 7 runs (2 to 7 atoms): 9 to 25 s each on 8 vCPUs (AMD EPYC, Intel Xeon).", "r²SCAN+rVV10 relaxation of a molecule in our DFT code, with the learned potential OrbMol-v2 choosing the steps, 7 runs (2 to 8 atoms): 12 to 18 s each on 16 vCPUs (AMD EPYC).", "r²SCAN+rVV10 single point of a molecule in our DFT code, with a search for lower electronic states, 6 runs (2 to 5 atoms): 29 to 37 s each on 8 vCPUs (AMD EPYC).", "rev-vdW-DF2 single point of a molecule in our DFT code, with a search for lower electronic states, 6 runs (2 to 5 atoms): 18 to 25 s each on 8 vCPUs (AMD EPYC).", "RPBE single point of a molecule in our DFT code, with a search for lower electronic states, 6 runs (2 to 5 atoms): 9 to 13 s each on 8 vCPUs (AMD EPYC).", "HSE06-D3(BJ) single point of a molecule in our DFT code, with a search for lower electronic states, 3 runs (2 to 4 atoms): 19 to 21 s each on 8 vCPUs (AMD EPYC).", "ωB97M-V single point of a molecule in our DFT code, with a search for lower electronic states, 3 runs (2 to 4 atoms): 59 to 66 s each on 8 vCPUs (AMD EPYC).", "HSE06-D3(BJ) single point of a molecule in our DFT code, with a search for lower electronic states (4 atoms): 9 s on one H100.", "ωB97M-V single point of a molecule in our DFT code, with a search for lower electronic states, 3 runs (4 to 8 atoms): 15 to 20 s each on one H200.", "r²SCAN+rVV10 single point of a molecule in our DFT code, with a search for lower electronic states (8 atoms): 24 s on 16 vCPUs (AMD EPYC).", "rev-vdW-DF2 single point of a molecule in our DFT code, with a search for lower electronic states (8 atoms): 16 s on 16 vCPUs (AMD EPYC).", "RPBE single point of a molecule in our DFT code, with a search for lower electronic states (8 atoms): 9 s on 16 vCPUs (AMD EPYC).", "HSE06-D3(BJ) single point of a molecule in our DFT code, with a search for lower electronic states, 3 runs (5 to 8 atoms): 11 to 13 s each on one H200.", "ωB97M-V single point of a molecule in our DFT code, with a search for lower electronic states (5 atoms): 17 s on one H100.", "r²SCAN+rVV10 single point of the bulk crystal in our DFT code, with a search for lower electronic states (8 atoms): 4 s on 16 vCPUs (AMD EPYC).", "rev-vdW-DF2 single point of the bulk crystal in our DFT code, with a search for lower electronic states (8 atoms): 4 s on 16 vCPUs (AMD EPYC).", "RPBE single point of the bulk crystal in our DFT code, with a search for lower electronic states (8 atoms): 3 s on 16 vCPUs (AMD EPYC).", "HSE06-D3(BJ) single point of the bulk crystal in our DFT code, with a search for lower electronic states (8 atoms): 42 s on 16 vCPUs (AMD EPYC).", "ωB97M-V single point of the bulk crystal in our DFT code, with a search for lower electronic states (8 atoms): 23 s on one H200."]}